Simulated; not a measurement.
{"property": "adsorption energy beyond DFT", "adsorbate": "GaMe3", "adsorbate_name": "trimethylgallium", "adsorbate_formula": "C3H9Ga", "surface": "bare TiN(100)", "series": ["Adsorption of compounds of Ga on bare TiN(100), changing the ligands", "Adsorption of the compounds MMe3 on bare TiN(100), changing the central atom M", "Adsorption of GaMe3 on the bare (100) faces of cubic nitrides and carbides, changing the compound", "Adsorption of GaMe3 on the metals, nitrides and oxides that meet in selective deposition, changing the surface"], "definition": "The energy of the slab with one adsorbate, less those of the relaxed clean slab and the free adsorbate, so that a negative one means binding. It has no zero-point, thermal or spin–orbit term.", "slab": "The slab was cut from the bulk crystal, with 4 atomic layers. The lowest 2 are held at the bulk's places. Its cell has 52 Ti and 52 N, and one adsorbate on one side, which is 0.86 per nm².", "structures": "A value beyond DFT is from single points on r²SCAN+rVV10's lattice and structures, and not at its own minimum. The structure with the adsorbate is the lowest found in which it stays whole, from poses that learned potentials proposed. Its Ga is bonded to 1 N of the surface; 1 of its C is bonded to 1 Ti of the surface.", "methods": {"RPA": "Exact exchange and the RPA's correlation on PBEsol's orbitals, with PAW, cutoffs of 570 eV for the orbitals and 200 eV for the response, and the DFT code's own corrections for that cutoff and for the mesh. It takes the whole slab, without spin, in a cell 24 Å high, with a shifted 2×2 mesh, and the free adsorbate in a box. The slab has Fermi–Dirac smearing of 0.1 eV.", "the functionals": "Plane-wave PAW DFT, with a dipole correction and Gaussian smearing of 0.2 eV, extrapolated to none. r²SCAN+rVV10 relaxed the slabs at a cutoff of 570 eV with a shifted 2×2 mesh, and their energies are single points with a Γ-centred 3×3 mesh. rev-vdW-DF2 and vdW-DF2 each relaxed the lowest structure and its references again, with no search of its own (so a looser form may be lower in it) and with the slab scaled to its own lattice, at 510 eV (570 for vdW-DF2). The free adsorbate is in a box, at Γ with 0.01 eV of smearing, relaxed from a conformer that the learned potential OrbMol chose. The DFT code's cutoffs are the middle of a smooth edge, and its single points have its search for lower electronic states. The slab's runs have no spin."}, "known_errors": {"beyond DFT": "This sort of face and adsorbate is unchecked against measurements. In tests of convergence alone, a finer mesh or a higher response cutoff moved the RPA by 0.01 eV (1%) on average.", "the functionals": "Against 5 measured energies of small molecules on RuO₂, IrO₂ and TiN, r²SCAN+rVV10 failed our check. It missed them by 0.47 eV on average (41% of their mean), mostly binding too strongly. The other methods' errors in the energies were 31% in rev-vdW-DF2, 17% in vdW-DF2 and 36% in RPBE. None of those adsorbates had Ga. Against the RPA on its own structures, on Cu, Ru, Mo and TiN, r²SCAN+rVV10 bound molecules more strongly by 0.42 eV on average (44%, in 38 cases), and atoms and radicals by 0.45 eV (12%, in 17). rev-vdW-DF2 did so by 21% and 13%. In 70 random cases, two searches that were at least as thorough as this one differed by over 0.05 eV in five (by up to 1.2 eV, or about 50%), and in a sixth only one of them found a minimum with the molecule whole. So a lower structure is missed in a few per cent or more. In 25 cases, 1.3 to 2 times the area moved the energy by 0.02 eV on average (1%), and 0.19 at most. On ten metallic faces two more held layers moved CO's and O's energies by 0.06 eV on average (2%), and by 0.13 at most. "}, "adsorption_energy_eV": {"RPA": -1.26, "r²SCAN+rVV10": -1.57, "rev-vdW-DF2": -1.22, "vdW-DF2": -0.8}, "agreement": "All the methods agree on the sign.", "structure": {"about": "In Å, from the slab's nearest atom, with z along the outward normal.", "cell_ang": [[10.77, 0.0, 0.0], [0.0, 10.77, 0.0], [0.0, 0.0, 27.0]], "adsorbate": ["Ga -0.27 0.08 2.05", "C -2.11 -0.61 2.52", "H -3.05 -0.43 1.98", "H -2.26 -0.08 3.47", "H -2.06 -1.68 2.73", "C 1.08 -1.16 2.83", "H 0.88 -1.21 3.90", "H 2.12 -0.84 2.69", "H 1.01 -2.19 2.45", "C -0.08 2.01 2.60", "H 0.97 2.29 2.73", "H -0.57 2.83 2.06", "H -0.56 2.02 3.58"], "nearest_atoms_of_the_slab": ["N 0.00 0.00 0.00", "Ti -2.14 -0.42 -0.14", "Ti -0.42 2.13 -0.15", "N -4.17 -0.83 -0.07", "N -0.84 4.16 -0.06", "Ti 0.42 -2.12 -0.19", "N 1.66 2.50 -0.07", "N 2.49 -1.66 -0.08", "N -1.67 -2.50 -0.07", "N -2.51 1.67 -0.06", "Ti 2.12 0.42 -0.21", "Ti -4.58 1.26 -0.21", "N 0.83 -4.14 -0.04", "Ti -3.74 -2.91 -0.21", "Ti -2.92 3.73 -0.21", "Ti 1.24 4.58 -0.21", "Ti 2.90 -3.72 -0.21", "N 4.14 0.83 -0.05", "Ti 4.56 -1.24 -0.21"]}, "run_times": ["the RPA on PBEsol's orbitals, in the DFT code, 2 runs (104 to 117 atoms): 251 to 257 s each on one H200.", "the RPA on PBEsol's orbitals, for the free adsorbate, in the DFT code (13 atoms): 46 s on one H100."]}